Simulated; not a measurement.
{"formula": "Ba4GaAs4", "space_group": "P4_2/nmc", "property": "electric field gradients and quadrupole couplings", "method": {"name": "r²SCAN+rVV10", "program": "dft", "known_error": "In our tests on 74 crystals, 83 quadrupole couplings of various elements lay typically 10% from the measured ones, and within 25% four times in five, though small ones can be far off."}, "notes": ["The gradients are for atoms at rest. Vzz is the tensor's principal value of largest size. A coupling is the size of eQVzz/h, for the isotope's tabulated quadrupole moment Q (Stone, IAEA, INDC(NDS)-0833, 2021)."], "caution": "Some of these results are doubtful; see the notes after them.", "values": {"sites": {"Ba": {"Vzz_1e21_V_per_m2": -4.76, "asymmetry": 0.88, "isotope": "137Ba", "quadrupole_coupling_size_MHz": 27.2, "highest_NQR_line_MHz": 15.2}, "Ga": {"Vzz_1e21_V_per_m2": 0.79, "asymmetry": 0.0, "isotope": "69Ga", "quadrupole_coupling_size_MHz": 3.26, "highest_NQR_line_MHz": 1.63}, "As": {"Vzz_1e21_V_per_m2": 13.4, "asymmetry": 0.22, "Vzz_axis": "towards a neighbouring Ga", "isotope": "75As", "quadrupole_coupling_size_MHz": 101, "highest_NQR_line_MHz": 50.9}}}, "structure": {"origin_choice": 2, "cell": {"a": 9.399, "c": 6.803}, "sites": [["Ba", "8g", 0.25, 0.0167, 0.5572], ["Ga", "2a", 0.75, 0.25, 0.75], ["As", "8g", 0.25, 0.5244, 0.0501]], "relaxed_in": "r²SCAN+rVV10", "starting_structure": "a calculated one from the Alexandria database"}, "ground_state": {"method": "r²SCAN+rVV10", "program": "dft", "energy_above_hull_meV_per_atom": 62, "magnetic_order": "none"}, "notes_on_the_results": {"notes": ["By Löwdin's projections, As's p orbital along the axis of Vzz holds 1.13 electrons, and the two across it 1.37 each on average. These counts move charge from anions to cations, so they compare only between sites with like neighbours, and to about 0.03 electron. In our tests such counts followed large changes of a gradient, but not always those of about 10%.", "At Ba and Ga, a coarser mesh of k-points may change the gradient by up to a quarter, or by 0.04 × 10²¹ V/m² where it is small.", "Where the asymmetry is near 1, Vzz's sign and axis say little."]}, "run_times": {"this_property": ["r²SCAN+rVV10 single point with electric field gradients, 2 runs (18 atoms): 26 s (144 k-points) and 38 s (300 k-points) on 16 vCPUs (Intel Xeon).", "r²SCAN+rVV10 single point (18 atoms, 144 k-points): 51 s on 16 vCPUs (Intel Xeon).", "Together these used 31 vCPU-minutes."]}}